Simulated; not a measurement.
{"formula": "PdCuAuGa", "space_group": "Pmmm", "property": "orbital make-up of the electronic states", "method": {"name": "r²SCAN, with Löwdin's projections of the states", "program": "our DFT code", "known_error": "In our tests on 61 crystals, our DFT code and VASP agreed within 0.05 eV on a centre and 1 point on a share nine times in ten, but another choice of orbitals often changes a share by 10 to 60% of itself, and typically moves a centre by 0.1 eV, or by 0.3 for an early metal's d and 0.7 for a metal's p."}, "notes": ["Our DFT code projects the states on free atoms' orbitals, made orthogonal by Löwdin's method, and our own script averages over energy, so counts and shares are approximate.", "A shell's centre is the mean energy of the middle 80% of its filled states, over all its element's atoms, and its marks are the means around their 10% and 90% points. Its count includes its share of the bonds, so a formally empty shell has one too.", "Energies are from the Fermi level, and states are counted down to −12 eV, or −17 for Ga 4s and Ga 4p. A shell may have gaps between its marks, so its centre is a mean and needn't be a level. Weight in a distant band can pull a mark far out, and the centre too.", "Densities of states are of both spins, and are converged to about 5%, except beside narrow peaks and in dips. Those at the Fermi level are averaged over about 0.1 eV, so beside a steep edge they take in its tail.", "The rest of the states lies in shells that aren't named, such as most elements' outer s, or in no orbital, as between the atoms. Most metals' empty p shells aren't projected on, so their neighbours' counts and shares take in part of that weight.", "These states are calculated without spin–orbit coupling, which would split Au 5d."], "structure": {"cell": {"a": 3.638, "b": 3.912, "c": 4.092}, "sites": [["Pd", "1a", 0, 0, 0], ["Cu", "1d", 0.5, 0, 0.5], ["Au", "1g", 0, 0.5, 0.5], ["Ga", "1f", 0.5, 0.5, 0]], "relaxed_in": "r²SCAN", "starting_structure": "a calculated one from the Alexandria database"}, "values": {"filled_shells": {"Pd 4d": {"electrons_per_atom": 9.4, "centre_eV": -3.44, "lower_mark_eV": -5.8, "upper_mark_eV": -1.8}, "Cu 3d": {"electrons_per_atom": 9.8, "centre_eV": -2.84, "lower_mark_eV": -4.6, "upper_mark_eV": -1.9}, "Au 5d": {"electrons_per_atom": 9.6, "centre_eV": -5.4, "lower_mark_eV": -6.7, "upper_mark_eV": -2.8}, "Ga 4s": {"electrons_per_atom": 1.3, "centre_eV": -7.16, "lower_mark_eV": -9.8, "upper_mark_eV": -1.6}, "Ga 4p": {"electrons_per_atom": 2.3, "centre_eV": -4.5, "lower_mark_eV": -7.7, "upper_mark_eV": -0.6}}, "states_at_the_fermi_level_per_eV_per_atom": 0.43, "mean_states_per_eV_per_atom_in_ranges_from_the_fermi_level": {"−1.5 to 0 eV": 0.27, "−0.3 to 0 eV": 0.43, "0 to 0.3 eV": 0.41, "0 to 1.5 eV": 0.31}, "shares_at_the_fermi_level_percent": {"Ga 4p": 36, "Pd 4d": 23, "Au 5d": 9, "Cu 3d": 9, "Ga 4s": 4, "the rest": 19}, "states_at_the_fermi_level_per_eV_per_atom_of_its_element": {"Pd 4d": 0.39, "Cu 3d": 0.15, "Au 5d": 0.16, "Ga 4s": 0.073, "Ga 4p": 0.61}}, "ground_state": {"method": "r²SCAN", "program": "our DFT code", "energy_above_hull_meV_per_atom": 69, "magnetic_order": "none"}, "notes_on_the_results": {"notes": ["Within 1.5 eV of the Fermi level the density of states, per eV and atom and averaged over about 0.1 eV, is highest (0.58) at the lower end of that range. Within 1.5 eV of the Fermi level it is lowest (0.16) at −0.65 eV."]}, "run_times": {"this_property": ["Our DFT code, r²SCAN single point with density of states (4 atoms, 810 k-points, 4,896-point k-mesh for the density of states): 32 s on 4 vCPUs (AMD EPYC)."]}}